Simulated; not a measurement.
{"formula": "Er5Au2Bi", "space_group": "I4/mcm", "property": "surface energy and work function", "of": {"face": "(0 0 1)", "termination": "half a plane of Bi, with 2 Er at 1.43 Å beneath it as cut"}, "method": {"name": "r²SCAN on a slab", "program": "our DFT code", "known_error": "In our r²SCAN tests, work functions were 0.2 eV too low on average and up to 0.7 (37 faces of 16 crystals), and five elements' mean surface energies within 21% of measurement; compounds' are untested."}, "notes": ["The surface stress is rough: in our test on one face of a metal, it went from 0.8 to 1.9 N/m with the mesh and the thickness.", "The cut leaves half of one plane on each side, and a face that ends in a whole plane can have very different values.", "The cut breaks 18.6 Er–Er (3.59 to 3.78 Å) and 15.5 Er–Bi (3.23 to 3.36 Å) bonds per nm², for the two new faces together.", "The slab is bare and stoichiometric. A learned potential (PET-OMat) chose its cut and starting positions, from which r²SCAN relaxed it. A reconstruction may have been missed, and no other thickness was tried.", "The values leave out spin–orbit coupling.", "The remaining notes are on the crystal's structure and ground state.", "Er is calculated as trivalent, with its 4f electrons held in the core, so their moment and levels are left out. Its PAW file is pslibrary's, regenerated with an added f projector that was set by agreement with VASP.", "The ground state's values with spin–orbit coupling are our DFT code's without it, plus the changes that VASP finds in r²SCAN, since our DFT code can't add it with our PAW files that hold 4f electrons in the core."], "values": {"surface_energy_J_per_m2": 0.87, "work_function_eV": 3.69, "tensile_surface_stress_averaged_over_directions_N_per_m": 0.3, "outer_atoms_move_out_from_slab_middle_A": {"Bi": -0.08}}, "structure": {"cell": {"a": 8.022, "c": 12.921}, "sites": [["Er", "4c", 0, 0, 0], ["Er", "16l", 0.154, 0.654, 0.1395], ["Au", "8h", 0.3615, 0.8615, 0], ["Bi", "4a", 0, 0, 0.25]], "relaxed_in": "r²SCAN", "starting_structure": "a calculated one from the Materials Project", "slab": {"atoms": 64, "thickness_A": 12.9, "surface_cell": {"a": 8.02, "b": 16.04, "gamma": 90.0}}}, "ground_state": {"method": "r²SCAN", "program": "our DFT code", "energy_above_hull_meV_per_atom": 12, "magnetic_order_without_4f_moments": "none"}, "notes_on_the_results": {"notes": ["Another cut of this face gives 0.92 J/m², as the mean of its two sides."]}, "run_times": {"this_property": ["The learned potential PET-OMat, first guess at the structure, which DFT may not use (16 atoms): 9 s on 4 vCPUs (AMD EPYC).", "The learned potential PET-OMat, screening and relaxations of candidate slabs, 3 runs (at most 112 atoms): from 59 s (1 face) to 2.8 min (13 faces) on 16 vCPUs (AMD EPYC), summing to 4.8 min.", "Our DFT code, r²SCAN relaxation in a fixed cell, 7 runs (cell with vacuum): from 49 s (32 atoms, 25 k-points, 5 steps) to 8.2 min (64 atoms, 15 k-points, 6 steps) on 16 vCPUs (Intel Xeon), summing to 22 min.", "Our DFT code, r²SCAN single point, 13 runs: from 47 s (16 atoms, 539 k-points) to 19 min (64 atoms, 28 k-points, cell with vacuum) on 16 vCPUs (Intel Xeon), summing to 59 min.", "Together these used 23 vCPU-hours.", "These runs were for 7 cuts of its faces together."]}}